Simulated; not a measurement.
{"formula": "Ca6SiBi2", "space_group": "P-62m", "property": "electric field gradients and quadrupole couplings", "method": {"name": "r²SCAN+rVV10", "program": "dft", "known_error": "In our tests on 74 crystals, none a known magnet or with a U, 83 quadrupole couplings lay typically 10% from the measured ones, but small ones can be far off, and in four salts with nearly degenerate d orbitals Fe's Mössbauer splittings were mostly 1.6 to 3 times too large."}, "notes": ["Spin–orbit coupling is left out, which can move the gradients at and beside Bi. In our tests it moved some heavy elements' by next to nothing, and Bi's in Bi₂Se₃ by over half.", "The gradients are those of the magnetic state, whose order, uneven filling of the orbitals or slight distortion can give a site a gradient or an asymmetry that the structure's symmetry forbids."], "caution": "Some of these results are doubtful; see the notes after them.", "structure": {"cell": {"a": 8.328, "c": 4.605}, "sites": [["Ca", "3f", 0.3975, 0, 0], ["Ca", "3g", 0.7531, 0, 0.5], ["Si", "1a", 0, 0, 0], ["Bi", "2d", "1/3", "2/3", 0.5]], "relaxed_in": "r²SCAN+rVV10", "starting_structure": "a calculated one from the Alexandria database"}, "values": {"sites": null}, "ground_state": {"method": "r²SCAN+rVV10", "program": "dft", "energy_above_hull_meV_per_atom": 57, "magnetic_order": "ferromagnetic", "kind_of_order_is_decided_in_this_method": false}, "notes_on_the_results": {"notes": ["The gradients are for atoms at rest. Vzz is the tensor's principal value of largest size, in 10²¹ V/m², and η its asymmetry. C_Q is the size of eQVzz/h, for ²⁰⁹Bi, which has spin 9/2 and Q = −422 mb (arXiv:2503.19488). A site's number counts its element's sites in the structure's order. None is given as a value, since a gradient at Bi didn't settle.", "The gradient at Bi didn't settle, since its Vzz of about −0.05 changes by 0.11 on a coarser mesh of k-points.", "Vzz at other sites: Ca1 −0.50, Ca2 +1.38, Si −2.64.", "At another element's site that isn't called unsure, a coarser mesh of k-points may change the gradient by up to a quarter, or by 0.04 × 10²¹ V/m² where it is small.", "The remaining notes are on the crystal's structure and ground state.", "DFT often gives a metal weak moments that the real one lacks, so this one's may not be real."]}, "run_times": {"this_property": ["r²SCAN+rVV10 single point with electric field gradients, 2 runs (9 atoms, spin-polarised, 800 eV cutoff): 1.8 min (896 k-points) and 4.0 min (1,800 k-points) on 16 vCPUs (AMD EPYC)."]}}